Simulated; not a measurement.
{"formula": "MgBe2Te3", "space_group": "Cc", "property": "Seebeck coefficient against doping and temperature", "of": {"carriers": "holes"}, "method": {"name": "Boltzmann equation at a constant relaxation time, on HSE06's bands with spin–orbit coupling, as our own script fitted them to its levels and r²SCAN's", "program": "The DFT code and BoltzTraP2 26.3.1", "known_error": "In our only tests with gaps over 1 eV in r²SCAN, on three oxides and TiCoSb, whose gaps reach 2.2 eV, it fell short of all 14 measured coefficients, typically by a third."}, "notes": ["BoltzTraP2 interpolated the bands from 342 k-points that symmetry leaves distinct, and misses further points near the edges by about 1 meV.", "Each mass is that of one parabolic band with as many holes and the same conductivity or Seebeck coefficient.", "The values without an axis are for grains of all orientations side by side. In so low a symmetry the axes are the conductivity's principal ones, which are found anew at each doping and temperature.", "While one sign of carrier conducts, the coefficient depends on how the relaxation time changes with energy, and not on its length. The second set of values has scattering in proportion to the density of states, which in doped crystals missed measurements by more, nearly always falling short, and sometimes had the wrong sign.", "The highest power factor is sought among the dopings of 10¹⁷ to 10²¹ per cm³ that give the coefficient the carriers' own sign, and leave the Fermi level within 0.5 eV of the gap.", "Doping only moves the Fermi level in the static crystal's bands, which is crude at 10²¹ per cm³. Phonon drag and polarons are left out, and whether the crystal can be so doped or so heated isn't calculated.", "The remaining notes are on the crystal's structure and ground state.", "The gap in r²SCAN+rVV10 is typically 20 to 30% too narrow, by our tests.", "With spin–orbit coupling a gap in r²SCAN+rVV10 is usually too narrow, so it needn't be nearer the real one than the gap without."], "structure": {"cell": {"a": 7.219, "b": 12.614, "c": 7.152, "beta": 108.58}, "sites": [["Mg", "4a", 0, 0.0862, 0], ["Be", "4a", 0.0011, 0.4165, 0.9937], ["Be", "4a", 0.497, 0.2427, 0.9929], ["Te", "4a", 0.3554, 0.3986, 0.0976], ["Te", "4a", 0.3602, 0.233, 0.6262], ["Te", "4a", 0.4034, 0.08, 0.1295]], "relaxed_in": "r²SCAN+rVV10", "starting_structure": "a calculated one from the Alexandria database"}, "values": {"net_doping_per_cm3": [1e+18, 1e+19, 1e+20, 1e+21], "seebeck_coefficient_microvolt_per_K": {"300 K": [450, 262, 109, 33], "600 K": [562, 366, 185, 63], "900 K": [625, 427, 238, 89]}, "seebeck_coefficient_with_scattering_by_density_of_states_microvolt_per_K": {"300 K": [360, 180, 63, 12], "600 K": [480, 287, 121, 23], "900 K": [546, 350, 167, 37]}, "seebeck_coefficient_by_axis_microvolt_per_K": {"best conducting": {"300 K": [425, 238, 100, 33], "600 K": [545, 350, 176, 63], "900 K": [614, 417, 231, 88]}, "second": {"300 K": [471, 280, 114, 33], "600 K": [573, 376, 191, 65], "900 K": [633, 435, 244, 93]}, "third": {"300 K": [476, 283, 114, 33], "600 K": [574, 376, 190, 62], "900 K": [630, 433, 241, 87]}}, "conductivity_over_relaxation_time_1e18_per_ohm_m_s": {"300 K": [0.054, 0.53, 5.0, 38], "600 K": [0.049, 0.49, 4.7, 38], "900 K": [0.045, 0.45, 4.4, 36]}, "conductivity_over_relaxation_time_by_axis_1e18_per_ohm_m_s": {"best conducting": {"300 K": [0.079, 0.74, 5.8, 41], "600 K": [0.06, 0.59, 5.3, 40], "900 K": [0.052, 0.52, 4.9, 38]}, "second": {"300 K": [0.043, 0.44, 4.6, 38], "600 K": [0.044, 0.44, 4.4, 37], "900 K": [0.043, 0.42, 4.2, 36]}, "third": {"300 K": [0.041, 0.42, 4.5, 36], "600 K": [0.043, 0.43, 4.3, 35], "900 K": [0.041, 0.41, 4.0, 33]}}, "fermi_level_below_the_valence_band_top_eV": {"300 K": [-0.06, 0.0, 0.1, 0.36], "600 K": [-0.19, -0.07, 0.07, 0.35], "900 K": [-0.35, -0.17, 0.02, 0.33]}, "conductivity_mass_in_electron_masses": {"300 K": [0.52, 0.53, 0.57, 0.73], "600 K": [0.57, 0.58, 0.6, 0.75], "900 K": [0.62, 0.63, 0.65, 0.79]}, "seebeck_mass_in_electron_masses": {"300 K": [0.71, 0.75, 0.86, 1.1], "600 K": [0.85, 0.86, 0.91, 1.1], "900 K": [0.92, 0.93, 0.95, 1.1]}, "highest_power_factor_over_relaxation_time_1e10_W_per_m_K2_s": {"300 K": 5.9, "600 K": 18, "900 K": 32}, "doping_at_that_power_factor_per_cm3": {"300 K": 9e+19, "600 K": 3e+20, "900 K": 4e+20}, "seebeck_coefficient_at_that_power_factor_microvolt_per_K": {"300 K": 115, "600 K": 120, "900 K": 134}, "gap_of_these_bands_eV": 2.47}, "ground_state": {"method": "r²SCAN+rVV10", "program": "dft", "energy_above_hull_meV_per_atom": 45, "magnetic_order": "none"}, "notes_on_the_results": {"notes": ["The bands are r²SCAN's, corrected by a fit to HSE06's own levels at 38 k-points. Near the edges the fit misses a point that is left out of it by about 2 meV, on average.", "The bands have a gap of 2.47 eV, against a gap of 2.18 eV in r²SCAN with spin–orbit coupling.", "Within 0.3 eV of their top, the valence bands have maxima at Γ (one valley) and at Γ (one valley, 0.04 eV lower)."]}, "run_times": {"this_property": ["r²SCAN single point, 2 runs (12 atoms): 15 s (36 k-points) and 30 s (135 k-points) on 4 vCPUs (AMD EPYC).", "r²SCAN single point with band energies (12 atoms, 36 k-points, bands at 79 k-points): 15 s on 16 vCPUs (AMD EPYC).", "r²SCAN single point with band energies, 2 runs (12 atoms, 36 k-points): 17 s (bands at 8 k-points) and 21 s (bands at 20 k-points) on 4 vCPUs (AMD EPYC).", "r²SCAN+SOC single point with band energies, 8 runs (12 atoms, 36 k-points): from 12 s (bands at 7 k-points) to 57 s (bands at 104 k-points) on 16 vCPUs (AMD EPYC), summing to 4.1 min.", "Gaussian-process model of a hybrid's correction to the bands, 3 runs: 2 s each on 4 vCPUs (AMD EPYC), summing to 6 s.", "HSE06+SOC single point with band energies, 2 runs (12 atoms, 18 k-points, light settings): 2.8 min (bands at 12 k-points) and 3.7 min (bands at 18 k-points) on 16 vCPUs (AMD EPYC).", "BoltzTraP2, band interpolation and Boltzmann transport (12 atoms, 16 bands, 342 irreducible k-points): 8 s on 4 vCPUs (AMD EPYC).", "BoltzTraP2, band interpolation and search for valleys (12 atoms, 16 bands, 342 irreducible k-points): 5 s on 4 vCPUs (AMD EPYC).", "Together these used 3.0 vCPU-hours."]}}